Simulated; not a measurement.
{"formula": "ZnInAlTe4", "space_group": "I-4", "property": "band gap under pressure", "method": {"name": "r²SCAN+rVV10, from cells of slightly less and more volume with the shape and atoms relaxed, at 0 K", "program": "dft", "known_error": "In our tests of r²SCAN on nine mostly stiff crystals without moments, the gap's dE/d ln V was on average 1.0 eV from the measured one and its dE/dP 7 meV per GPa, though a soft crystal's error per GPa can be many times that."}, "notes": ["The slopes leave out spin–orbit coupling, which can change them.", "The remaining notes are on the crystal's structure and ground state.", "The gap in r²SCAN+rVV10 is typically 20 to 30% too narrow, by our tests.", "With spin–orbit coupling a gap in r²SCAN+rVV10 is usually too narrow, so it needn't be nearer the real one than the gap without."], "structure": {"cell": {"a": 6.145, "c": 11.891}, "sites": [["Zn", "2a", 0, 0, 0], ["In", "2b", 0, 0, 0.5], ["Al", "2c", 0, 0.5, 0.25], ["Te", "8g", 0.2279, 0.2502, 0.8618]], "relaxed_in": "r²SCAN+rVV10", "starting_structure": "a calculated one, made by putting other elements into a structure from the Materials Project or the Crystallography Open Database and relaxing it with the learned potential PET-OMat"}, "values": {"gap_slope_with_pressure_meV_per_GPa": -83.5, "gap_slope_with_log_volume_eV": 2.83, "least_direct_gap_slope_with_log_volume_eV": -1.61, "hydrostatic_bulk_modulus_GPa": 33.9}, "ground_state": {"method": "r²SCAN+rVV10", "program": "dft", "energy_above_hull_meV_per_atom": 0, "band_gap_eV": 1.46, "band_gap_with_spin_orbit_eV": 1.2, "magnetic_order": "none"}, "notes_on_the_results": {"notes": ["With 2% less and more volume (steps of 0.02 in ln V), and the shape and atoms relaxed, the pressure changes by +0.71 and −0.64 GPa, which is a bulk modulus of 33.9 GPa. Each 1% of volume changes a by 0.36% and c by 0.29%.", "The r²SCAN+rVV10 gap changes by −58 meV when squeezed and by +55 meV when stretched, so dE/d ln V is 2.83 eV and dE/dP is −83.5 meV per GPa.", "The least direct gap changes by +30 meV when squeezed and by −34 meV when stretched, so its dE/d ln V is −1.61 eV and its dE/dP is 47.5 meV per GPa."]}, "run_times": {"this_property": ["r²SCAN+rVV10 relaxation in a fixed cell, 7 runs (7 atoms, 200 k-points): from 7 s (2 steps) to 19 s (4 steps) on 16 vCPUs (AMD EPYC), summing to 90 s.", "r²SCAN+rVV10 single point with band energies, 3 runs (7 atoms): from 17 s (36 k-points, bands at 37 k-points) to 19 s (4×4×4 k-mesh, bands at 44 k-points) on 4 vCPUs (AMD EPYC), summing to 54 s.", "Together these used 28 vCPU-minutes."]}}